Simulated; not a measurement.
{"what": "The least recoil energy that knocks NH₃ off a surface, as in sputtering and in the ion step of plasma atomic layer etching", "surface": "bare TiN(100), then modified (added H: 6 in the cell, or 8.4 per nm²)", "kick": "It's given to the group NH₃, led by its N, along the outward normal. All its atoms get the same velocity, whereas a real collision usually hits one. Of a recoil of the N alone, only 82% would be the motion of the group as a whole, so its threshold could be quite different.", "series": "Other records change the material, its ending, the modifier, its coverage, the kicked atoms or the angle.", "method": "Born–Oppenheimer molecular dynamics in plane-wave PAW DFT, with r²SCAN in VASP, a cutoff of 400 eV and no dipole correction. It has a shifted 2×2 mesh, Gaussian smearing of 0.2 eV, whose free energy it follows, and the PAW files H, N and Ti_pv.", "search": "The kicked atoms are given one common velocity, and the rest start still, at 0 K. Velocity Verlet moves them on VASP's forces, with no thermostat and a time step that keeps each move under about 0.1 Å. As bonds stretch, the electrons are solved again from spin-polarised starts, and a lower state is taken. A trial near the threshold then goes back to about where that state became the lower. The energy that it still gains is added to the outward motion of the kicked atoms and their ligands. A trial ends once the leading atom has turned back, or has come clear, with whatever it carries, by 2.5 Å more than the covalent radii's sum and at least 4 Å, or by 0.8 Å less once it's over the whole slab and pulled by under 0.2 eV/Å. One that does neither in 1.6 ps or 700 steps, or that nears the slab's next image, counts as not leaving. One that is clear counts as leaving if it has energy to spare. That is its kinetic energy along the normal, less the binding that remains and the numerical drift of the total energy, of which a hot molecule, or one with atoms that weren't kicked, is charged only its rise's share. The binding comes from the slab and the fragment calculated apart, each neutral and as it stands. Kicks are tried until one that takes it off and one that doesn't lie within 6%. That assumes that a stronger kick never does less, which can fail where the atom runs into others or can take them with it. Where that seemed likely, a weaker kick was tried too.", "limits": "This is one site and one direction, and counts only the first flight. What leaves is taken to be neutral, and the electrons stay in their lowest state that was found. Their total spin is free to change, which a real flight may be too quick for, and would then cost more. There are no vibrations, which would spread the threshold, and no spin–orbit coupling, which would lower it for a heavy open-shell atom. It isn't the ion energy at which sputtering begins, since an ion passes on only part of its energy, and that has to be turned outwards.", "check_against_measurements": "Three thresholds in r²SCAN were checked against electron-beam damage. A threshold's largest part is the energy to free an atom, which was checked by 24 elements' cohesive energies, without zero-point or spin–orbit terms. In r²SCAN those are a mean of 0.36 eV (6%) off, and the differences between elements 0.51 eV (25%), of which 94% have the right sign. The three thresholds meet the marks that were set beforehand, and those differences miss theirs, of 20%. Neither check has a surface of this sort, so it's unchecked.", "slab": "Ti₃₂H₆N₃₂, over 71 Å². The slab was cut from the bulk crystal, with 4 atomic layers. The lowest 2 are held at the bulk's places. The modified layer is the lowest, in r²SCAN+rVV10 in our DFT code, of those that learned potentials proposed after 6,311 trial structures. A plasma leaves a layer that is less ordered, and often thicker. Its lattice is r²SCAN+rVV10's, from our DFT code. Its free atoms were relaxed in r²SCAN in VASP, to a largest force of 0.04 eV/Å.", "threshold_in_r²SCAN": {"eV": 1.47, "between_eV": [1.414, 1.492], "found": "where the spare energy vanishes, by interpolation", "the_N_leaves_just_above_it_as": "NH₃", "ratio_to_the_frozen_removal_energy": 0.97}, "the_kicked_atoms": {"about": "In r²SCAN, before the kick. Bonds are judged by distance, up to 1.25 times the covalent radii's sum, but none is counted between a compound's cations, and only one for an H on a non-metal. Bader's charges scatter by about 0.1 e between like atoms.", "kicked_mass_Da": 17.0, "depth_of_the_N_under_the_highest_atom_Å": 0.65, "bonds_to_the_rest_Å": {"N–Ti": [2.22]}, "bonds_within_the_group_Å": {"N–H": [1.02, 1.03, 1.03]}, "Bader_charges_e": {"the_kicked_N": -1.34, "the_whole_group": 0.02, "mean_of_the_atoms_that_hold_it": {"Ti": 1.77}}}, "frozen_removal_energy": {"about": "The energy to take the kicked atoms far away with every atom frozen, theirs and the slab's, as single points on the r²SCAN structure. The slab and the free atoms are each neutral, and each the lowest that a few starting spins led to. The other methods start from r²SCAN's electronic states, and only rVV10 has long-range dispersion. Nothing relaxes, so it's more than a desorption energy.", "eV": {"r²SCAN": 1.51, "r²SCAN+rVV10": 1.67, "PBEsol": 1.59, "RPBE": 1.01}, "the_methods": "agree that it costs energy", "spread_eV": 0.66, "spread_%_of_r²SCAN's": 43.8, "moments_in_r²SCAN_μB": {"free NH₃": 0, "the slab that is left": 0.01}}, "trials_in_r²SCAN": [{"kick_eV": 1.414, "outcome": "NH₃ comes clear, but would fall back", "after_fs": 132, "steps_calculated": 88, "highest_rise_of_the_group's_centre_Å": 2.56, "binding_that_remains_eV": 0.09, "spare_eV": -0.05, "drift_of_the_total_energy_%_of_the_kick": 5.3}, {"kick_eV": 1.492, "outcome": "NH₃ leaves", "after_fs": 117, "steps_calculated": 78, "highest_rise_of_the_group's_centre_Å": 2.58, "binding_that_remains_eV": 0.09, "spare_eV": 0.02, "drift_of_the_total_energy_%_of_the_kick": 5.2}, {"kick_eV": 1.574, "outcome": "NH₃ leaves", "after_fs": 106, "steps_calculated": 71, "highest_rise_of_the_group's_centre_Å": 2.61, "binding_that_remains_eV": 0.09, "spare_eV": 0.1, "drift_of_the_total_energy_%_of_the_kick": 5.1}, {"kick_eV": 2.411, "outcome": "NH₃ leaves", "after_fs": 64, "steps_calculated": 43, "highest_rise_of_the_group's_centre_Å": 2.59, "kinetic_energy_along_the_normal_eV": 1.06, "binding_that_remains_eV": 0.09, "spare_eV": 0.89, "drift_of_the_total_energy_%_of_the_kick": 3.3}], "the_slowest_flight_that_left": {"about": "In r²SCAN, after the kick of 1.492 eV. The rise, the kinetic energy and the pull are along the normal, for the centre of mass of the kicked atoms with any ligands that hung on them, less any that have broken away. Their moment is that within the PAW spheres, which hold only part of it.", "columns": ["fs", "rise_Å", "kinetic_energy_eV", "the_cell's_potential_energy_eV", "pull_back_eV_per_Å", "moment_μB"], "rows": [[13.3, 0.51, 1.07, 0.43, 1.08, 0.0], [29.8, 1.01, 0.61, 0.89, 0.74, 0.0], [52.3, 1.52, 0.34, 1.15, 0.35, 0.0], [79.3, 2.0, 0.24, 1.24, 0.15, 0.0], [112.3, 2.52, 1.32, 0.06, 0.0]], "hardest_pull_eV_per_Å": 1.11, "at_a_rise_of_Å": 0.46, "as_NH₃_comes_clear": {"angle_from_the_normal_deg": 4, "kinetic_energy_of_its_sideways_motion_eV": 0.0, "kinetic_energy_of_its_rotation_and_vibration_eV": 0.01, "kinetic_energy_of_the_slab_eV": 0.05}}, "tests_of_the_method": {"The frozen removal energy in r²SCAN on a shifted 4×4 mesh": {"eV": 1.46, "difference_eV": -0.05, "difference_%": -3.5}, "The frozen removal energy in r²SCAN with harder or semicore PAW files at 600 eV": {"eV": 1.51, "difference_eV": 0.0, "difference_%": 0.3}}, "structure": {"about": "In Å, with atoms counted from 0.", "cell": [[8.449, 0.0, 0.0], [0.0, 8.449, 0.0], [0.0, 0.0, 23.2]], "symbols": ["Ti", "Ti", "Ti", "Ti", "Ti", "Ti", "Ti", "Ti", "N", "N", "N", "N", "N", "N", "N", "N", "Ti", "Ti", "Ti", "Ti", "Ti", "Ti", "Ti", "Ti", "N", "N", "N", "N", "N", "N", "N", "N", "Ti", "Ti", "Ti", "Ti", "Ti", "Ti", "Ti", "Ti", "N", "N", "N", "N", "N", "N", "N", "N", "Ti", "Ti", "Ti", "Ti", "Ti", "Ti", "Ti", "Ti", "N", "N", "N", "N", "N", "N", "N", "N", "H", "H", "H", "H", "H", "H"], "positions": [[2.112, 4.224, 2.0], [4.224, 6.336, 2.0], [2.112, 0.0, 2.0], [4.224, 2.112, 2.0], [6.336, 4.224, 2.0], [0.0, 6.336, 2.0], [6.336, 0.0, 2.0], [0.0, 2.112, 2.0], [4.224, 4.224, 2.0], [6.336, 6.336, 2.0], [4.224, 0.0, 2.0], [6.336, 2.112, 2.0], [0.0, 4.224, 2.0], [2.112, 6.336, 2.0], [0.0, 0.0, 2.0], [2.112, 2.112, 2.0], [4.224, 4.224, 4.112], [6.336, 6.336, 4.112], [4.224, 0.0, 4.112], [6.336, 2.112, 4.112], [0.0, 4.224, 4.112], [2.112, 6.336, 4.112], [0.0, 0.0, 4.112], [2.112, 2.112, 4.112], [6.336, 4.224, 4.112], [0.0, 6.336, 4.112], [6.336, 0.0, 4.112], [0.0, 2.112, 4.112], [2.112, 4.224, 4.112], [4.224, 6.336, 4.112], [2.112, 0.0, 4.112], [4.224, 2.112, 4.112], [6.32, 4.172, 6.285], [0.0, 6.342, 6.263], [6.3, 0.049, 6.295], [0.0, 2.108, 6.294], [2.129, 4.172, 6.284], [4.224, 6.343, 6.309], [2.149, 0.049, 6.295], [4.225, 2.102, 6.195], [0.0, 4.233, 6.264], [2.104, 6.338, 6.263], [0.0, -0.007, 6.268], [2.116, 2.11, 6.277], [4.224, 4.218, 6.263], [6.345, 6.338, 6.263], [4.224, 0.005, 6.278], [6.332, 2.11, 6.277], [0.0, 4.247, 8.299], [2.088, 6.331, 8.278], [0.0, -0.021, 8.296], [1.976, 2.124, 8.468], [4.224, 4.356, 8.296], [6.36, 6.331, 8.278], [4.224, -0.16, 8.419], [6.473, 2.124, 8.469], [2.133, 4.218, 8.422], [4.224, 6.327, 8.479], [2.12, 0.006, 8.417], [4.221, 0.241, 10.6], [6.316, 4.218, 8.423], [0.0, 6.335, 8.434], [6.329, 0.006, 8.417], [0.0, 2.116, 8.469], [4.224, 2.149, 8.289], [4.208, -0.543, 11.248], [6.116, 2.138, 10.224], [2.335, 2.139, 10.224], [5.052, 0.828, 10.773], [3.4, 0.845, 10.762]], "held_atoms": [0, 1, 2, 3, 4, 5, 6, 7, 8, 9, 10, 11, 12, 13, 14, 15, 16, 17, 18, 19, 20, 21, 22, 23, 24, 25, 26, 27, 28, 29, 30, 31], "kicked_atoms": [59, 65, 68, 69], "direction_of_the_kick": [0, 0, 1], "moves_of_over_0.2_Å_by_the_end_of_the_trial_at_1.492_eV": {"N 59": [0.01, -0.17, 2.64], "H 65": [0.02, 0.92, 2.96], "H 66": [-0.26, -0.01, -0.09], "H 67": [0.25, -0.01, -0.08], "H 68": [-0.02, -0.32, 2.02], "H 69": [0.01, -0.34, 2.04]}}, "run_times": ["r²SCAN relaxation in VASP (70 atoms): 1,116 s on 32 vCPUs (AMD EPYC).", "single point in VASP (r²SCAN), 10 runs (66 to 70 atoms): 245 to 955 s each on 32 vCPUs (AMD EPYC, Intel Xeon).", "single points of a free atom or molecule in VASP, in several spin states (r²SCAN), 6 runs (4 atoms): 33 to 63 s each on 16 vCPUs (AMD EPYC, Intel Xeon).", "a leg of a r²SCAN trajectory in VASP, 6 runs (70 atoms): 759 to 4,564 s each on 32 vCPUs (AMD EPYC).", "single points in VASP (r²SCAN, r²SCAN+rVV10, PBEsol, RPBE), 2 runs (66 to 70 atoms): 201 to 295 s each on 32 vCPUs (AMD EPYC).", "single points of a free atom or molecule in VASP, in several spin states (r²SCAN, r²SCAN+rVV10, PBEsol, RPBE) (4 atoms): 57 s on 16 vCPUs (AMD EPYC).", "r²SCAN single point in VASP, with Bader's charges by critic2 (70 atoms): 270 s on 32 vCPUs (AMD EPYC)."]}